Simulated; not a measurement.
{"step": "Ir(EtCp)(cod)* + O* → Ir(cod)* + cyclo[C(CH2CH3)(O)CHCHCHCH]*", "covered_by": "O*, 14 in the cell, or 7.7 a nm²", "abbreviations": {"EtCp": "ethylcyclopentadienyl, C7H9", "cod": "1,5-cyclooctadiene, C8H12"}, "face": "Ir(211)", "about": "Part of a network of reactions for the thermal atomic layer deposition of Ir on itself. The slab was cut from the crystal at rev-vdW-DF2's lattice (a = 3.859 Å), and is 8.5 Å thick, with its lowest 50% of atoms held. It has (111) terraces three atoms wide, between (100) steps. In rev-vdW-DF2's tests of this slab with Cl, CO and an adatom, a finer k-mesh than the energies' moved an energy of adsorption by up to 0.008 eV (0.4%), a wider cell (where the site was the same) by 0.009 eV (0.5%), and more held layers by 0.02 eV (1.2%), where the percentages are of those energies' mean size.", "method": "Plane-wave PAW DFT in our DFT code. rev-vdW-DF2 made the structures and vibrations, from starts that learned potentials proposed, and r²SCAN+rVV10, optB88-vdW and RPBE are single points on those structures. optB88-vdW is close kin to rev-vdW-DF2, so their agreement shows little. RPBE has no dispersion, so it binds large fragments too weakly, to the slab and to each other. A star marks what is adsorbed. Energies are electronic, with no zero-point energy unless they say so. PET-MAD ran with D3 dispersion. The slab is Ir120, with its lowest 60 atoms held, in a cell of 1.82 nm² by 30 Å, with a dipole correction. Its k-mesh is 2×2 shifted for structures and 2×2 shifted for energies, which are extrapolated from a Gaussian smearing of 0.2 eV. Each energy had a search for lower electronic states. rev-vdW-DF2's also tested for a magnet, and the other methods have spin only where it found one. In a bond or a structure the slab's atoms are marked (s) and the layer's (l), and z is from the slab's highest atom under the layer alone. Atoms count as bonded within 1.22 times the sum of their covalent radii plus 0.1 Å, and hollows of different stacking aren't told apart. Wavenumbers are with the slab held still, so by the reduced mass the stretch of a bond to one of its atoms is too low, by up to about half where that atom is much the lighter. The layer is held still too, so the stretch of a heavy atom's bond to one of its light atoms can be several times too low. The layer's copies are spectators, and whatever the equation names is added to them. Every structure has that same count, which stay whole on the slab but are arranged anew, and its energy is taken against the layer alone, as its own search arranged it, which needn't be the lowest way. What is added can squeeze the spectators into the rest of a small cell, which can cost more than on a wide face at this coverage. Only a metal atom that is added, bare or in a complex, may bond to spectators, and not if one of its ligands is their like. Any other bond to one counts as another species, and so as another step. Whether such a layer would form, or last at a process's temperature, isn't tested here. Each reactant and product is at its lowest found, in a cell of its own with the whole layer. But Ir(EtCp)(cod)* was sought by landing the free molecule, so a lower form may lie behind a barrier. A path may pass through such a form, and the values still count from the given one.", "the_layer_alone_in_rev-vdW-DF2": {"copies_by_their_bonds": {"O to 2 Ir": 10, "O to 3 Ir": 4}}, "search": "The learned potential PET-MAD began 64 scans, and refined the lowest. A further search put DFT's top on the clean face among the spectators. DFT tried only the lowest few paths, and a lower one may exist. Moves between sites, of the spectators too, are taken to be faster than the step.", "known_errors": ["Against 15 barriers of small molecules on Ru, Rh, Ir and NiAl, derived from measurements (three are those of functionals that match molecular beams, one of them RPBE), the mean absolute error was 0.41 eV (46% of the mean size) in rev-vdW-DF2, 0.50 (55%) in r²SCAN+rVV10, 0.35 (39%) in optB88-vdW and 0.16 (18%) in RPBE. On average rev-vdW-DF2 put the 7 from the gas 0.56 eV (77%) too low, the 5 splittings on the surface 0.29 eV (31%) too low and the 3 recombinations 0.28 eV (22%) too high. In rev-vdW-DF2, 29 differences between them of over 0.2 eV (0.87 on average) were 58% off, and 86% had the right sign. So rev-vdW-DF2 missed our pass mark (0.2 eV and 25%, with differences under 50% off and 85% right in sign). RPBE met it. Trends between faces are barely tested. No measured case had a halogen, a precursor or a large ligand, or was on Mo or a silicide.", "In all 26 whole reactions that were checked against tabulated enthalpies (of metal halides, carbonyls and RuO₄), all four methods put the way from the gaseous precursor to the film too far uphill, by a mean 1.6 to 1.9 eV a molecule (47% to 57% of the mean size). Their spread doesn't show this error, and how it's shared among the steps is unknown.", "That check is of clean faces. Among spectators only two values were checked, water's binding among O on Ru and CO's barrier to burning among O on Rh (with 0.44 of a layer, against the measured 0.5), and the mean absolute error was 0.18 eV (20% of the mean size) in rev-vdW-DF2, 0.33 (37%) in r²SCAN+rVV10, 0.18 (21%) in optB88-vdW and 0.27 (30%) in RPBE. These are too few for a pass.", "A lower arrangement may exist. A fragment that is no step's reactant has seldom had such a start.", "Of 161 random states and tops on covered faces, a search twice as long from another seed found one lower by over 0.1 eV for 29 (18%), by 1.12 eV at most, and only a higher one for 25. It found one for 1 of the 2 that had none.", "In 14 random cases with no spin in the narrower cells, VASP's r²SCAN+rVV10 gave the saddles' heights over their two ends within 0.008 eV of this program's on average (1.0% of their mean size), and 0.04 eV at worst."], "outcome": "On the lowest proposed path DFT couldn't converge this step's saddle, so the barrier is only an estimate, which may be too high or too low. The top is no stationary point: DFT relaxed it with its reacting coordinates held where PET-MAD's path was highest, and with springs on any other bond within the adsorbate that was about to part. ", "in_rev-vdW-DF2": {"apart": {"Ir(EtCp)(cod)*": "C to 1 Ir", "O*": "O to 3 Ir"}, "at_the_top": {"bonds_to_the_slab_Å": {"O38–Ir(s)": [2.05, 2.1, 2.15]}, "own_bonds_Å": {"C2–C6": 1.54, "C6–C9": 1.5, "Ir1–C10": 2.27, "C9–C10": 1.43, "Ir1–C12": 2.18, "C10–C12": 1.44, "Ir1–C14": 2.25, "C12–C14": 1.45, "Ir1–C16": 2.36, "C9–C16": 1.46, "C14–C16": 1.41, "Ir1–C18": 2.21, "Ir1–C20": 2.17, "C18–C20": 1.42, "C20–C22": 1.51, "C22–C25": 1.54, "Ir1–C28": 2.16, "C25–C28": 1.52, "Ir1–C30": 2.16, "C28–C30": 1.43, "C30–C32": 1.51, "C18–C35": 1.52, "C32–C35": 1.54}, "bader_charge_e": 0.24, "bader_charges_e": {"Ir1": 0.53, "C2": 0.03, "C6": 0.06, "C9": 0.03, "C10": -0.08, "C12": -0.08, "C14": -0.08, "C16": -0.07, "C18": -0.08, "C20": -0.1, "C22": 0.05, "C25": 0.06, "C28": -0.11, "C30": -0.06, "C32": 0.04, "C35": 0.05, "O38": -0.77}, "work_function_eV": {"the_layer_alone": 6.82, "with_it": 4.83}, "wavenumbers_cm-1": "13 28 40 49 54 60 76 82 101 121 152 165 179 188 217 229 250 284 308 314 332 355 357 360 368 416 441 452 472 496 545 559 566 630 669 680 768 781 784 801 812 818 825 839 849 861 873 880 886 906 954 962 968 975 993 994 1004 1029 1034 1044 1047 1056 1074 1146 1157 1169 1199 1203 1213 1214 1224 1254 1283 1287 1305 1314 1326 1329 1342 1346 1357 1365 1387 1406 1424 1432 1436 1439 1442 1444 1458 1459 1465 2902 2907 2939 2945 2951 2963 2966 2983 2986 2996 3001 3004 3010 3017 3020 3035 3061 3132 3145 3166 3178", "to_the_nearest_spectators_Å": ["H19–O(l) 2.03", "H33–O(l) 2.30", "H11–O(l) 2.30"]}}, "notes": ["Ir(EtCp)(cod)* is bound differently on the clean face (Ir to 5 Ir; C to 1 Ir (×5)), so the two faces' values are of unlike states.", "Some of the clean face's values are from a cell of another width.", "The two faces' tops are bound in unlike ways, so their difference includes a change of path."], "doubts": ["Some of these results are doubtful; see the notes after them."], "notes_on_the_results": {"doubts": ["Ir(EtCp)(cod)* on the clean face has a ring that lies on the slab, and holds its Ir by only one carbon, so it's well on the way to splitting.", "On the clean face, past the top the new bond has formed, but the products are still joined. DFT didn't follow the rest of the way, so the barrier may be too low."]}, "run_times": ["a search for a fragment's layers with the learned potential PET-MAD (158 atoms): 4,424 s on 16 vCPUs (AMD EPYC).", "anneals by molecular dynamics, and relaxations with a learned potential, and not DFT (134 atoms): 85 s on one shared H100.", "relaxations with a learned potential, and not DFT (134 atoms): 1 s on one shared H100.", "rev-vdW-DF2 relaxation of a slab in our DFT code, 4 runs (134 atoms): 183 to 268 s each on 16 vCPUs (AMD EPYC, Intel Xeon).", "rev-vdW-DF2 single point on a slab in our DFT code, with a search for lower electronic states, 4 runs (134 to 172 atoms): 190 to 2,812 s each on 16 vCPUs (AMD EPYC, Intel Xeon).", "a search for a fragment's poses with the learned potential PET-MAD (157 atoms): 911 s on 16 vCPUs (AMD EPYC).", "a search for a step's saddles with the learned potential PET-MAD, 3 runs (158 to 172 atoms): 682 to 9,123 s each on 16 vCPUs (AMD EPYC).", "a search for a fragment's poses among spectators with the learned potential PET-MAD (171 atoms): 854 s on 16 vCPUs (AMD EPYC).", "rev-vdW-DF2 search for a saddle and its ends in our DFT code, with the learned potential PET-MAD choosing the steps (172 atoms): 25,021 s on 16 vCPUs (Intel Xeon).", "r²SCAN+rVV10 single point on a slab in our DFT code, with a search for lower electronic states, 2 runs (134 to 172 atoms): 558 to 647 s each on 16 vCPUs (Intel Xeon).", "optB88-vdW single point on a slab in our DFT code, with a search for lower electronic states, 2 runs (134 to 172 atoms): 162 to 206 s each on 16 vCPUs (AMD EPYC, Intel Xeon).", "RPBE single point on a slab in our DFT code, with a search for lower electronic states, 2 runs (134 to 172 atoms): 120 to 270 s each on 16 vCPUs (Intel Xeon).", "rev-vdW-DF2 force constants of an adsorbate by finite differences in our DFT code, 7 runs (172 atoms): 2,292 to 6,961 s each on 16 vCPUs (Intel Xeon)."]}